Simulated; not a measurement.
{"formula": "C13H9ClF5N", "space_group": "Pc", "property": "electric field gradients and quadrupole couplings", "method": {"name": "r²SCAN+rVV10", "program": "dft", "known_error": "In our tests on 74 crystals, 83 quadrupole couplings of various elements lay typically 10% from the measured ones, and within 25% four times in five, though small ones can be far off."}, "notes": ["The gradients are for atoms at rest. Vzz is the tensor's principal value of largest size. A coupling is the size of eQVzz/h, for the isotope's tabulated quadrupole moment Q (Stone, IAEA, INDC(NDS)-0833, 2021). A site's number counts its element's sites in the structure's order.", "Our tests had no ²H, and no ¹⁴N in a molecule. Where water or a CH₃, NH₃ or NH₄ group turns, a measured coupling is an average, and can be far smaller.", "The remaining notes are on the crystal's structure and ground state.", "In a crystal of molecules, the gap in r²SCAN+rVV10 was typically 35 to 45% narrower than by G₀W₀ in our tests."], "caution": "Some of these results are doubtful; see the notes after them.", "values": {"sites": {"C1": {"Vzz_1e21_V_per_m2": 3.08, "asymmetry": 0.07}, "C2": {"Vzz_1e21_V_per_m2": 3.14, "asymmetry": 0.04}, "C3": {"Vzz_1e21_V_per_m2": 2.91, "asymmetry": 0.18}, "C4": {"Vzz_1e21_V_per_m2": 3.95, "asymmetry": 0.6}, "C5": {"Vzz_1e21_V_per_m2": 4.4, "asymmetry": 0.32}, "C6": {"Vzz_1e21_V_per_m2": 4.47, "asymmetry": 0.32}, "C7": {"Vzz_1e21_V_per_m2": 3.85, "asymmetry": 0.77}, "C8": {"Vzz_1e21_V_per_m2": 3.92, "asymmetry": 0.76}, "C9": {"Vzz_1e21_V_per_m2": 0.77, "asymmetry": 0.42}, "C10": {"Vzz_1e21_V_per_m2": 3.95, "asymmetry": 0.61}, "C11": {"Vzz_1e21_V_per_m2": -3.1, "asymmetry": 0.57}, "C12": {"Vzz_1e21_V_per_m2": 2.8, "asymmetry": 0.2}, "C13": {"Vzz_1e21_V_per_m2": 2.81, "asymmetry": 0.21}, "H1": {"Vzz_1e21_V_per_m2": 2.9, "asymmetry": 0.06, "isotope": "2H", "quadrupole_coupling_size_MHz": 0.2, "highest_NQR_line_MHz": 0.153}, "H2": {"Vzz_1e21_V_per_m2": 2.89, "asymmetry": 0.06, "isotope": "2H", "quadrupole_coupling_size_MHz": 0.2, "highest_NQR_line_MHz": 0.153}, "H3": {"Vzz_1e21_V_per_m2": 2.89, "asymmetry": 0.05, "isotope": "2H", "quadrupole_coupling_size_MHz": 0.2, "highest_NQR_line_MHz": 0.153}, "H4": {"Vzz_1e21_V_per_m2": 2.53, "asymmetry": 0.08, "isotope": "2H", "quadrupole_coupling_size_MHz": 0.175, "highest_NQR_line_MHz": 0.135}, "H5": {"Vzz_1e21_V_per_m2": 2.51, "asymmetry": 0.07, "isotope": "2H", "quadrupole_coupling_size_MHz": 0.174, "highest_NQR_line_MHz": 0.133}, "H6": {"Vzz_1e21_V_per_m2": 2.16, "asymmetry": 0.05, "isotope": "2H", "quadrupole_coupling_size_MHz": 0.149, "highest_NQR_line_MHz": 0.114}, "H7": {"Vzz_1e21_V_per_m2": 2.02, "asymmetry": 0.04, "isotope": "2H", "quadrupole_coupling_size_MHz": 0.139, "highest_NQR_line_MHz": 0.106}, "H8": {"Vzz_1e21_V_per_m2": 2.83, "asymmetry": 0.08, "isotope": "2H", "quadrupole_coupling_size_MHz": 0.195, "highest_NQR_line_MHz": 0.15}, "H9": {"Vzz_1e21_V_per_m2": 2.93, "asymmetry": 0.08, "isotope": "2H", "quadrupole_coupling_size_MHz": 0.203, "highest_NQR_line_MHz": 0.156}, "N": {"Vzz_1e21_V_per_m2": -3.2, "asymmetry": 0.88, "isotope": "14N", "quadrupole_coupling_size_MHz": 1.58, "highest_NQR_line_MHz": 1.53}, "Cl": {"Vzz_1e21_V_per_m2": -3.9, "asymmetry": 0.61, "Vzz_axis": "at 86° to the line to its nearest atom, an H", "isotope": "35Cl", "quadrupole_coupling_size_MHz": 7.7, "highest_NQR_line_MHz": 4.08}, "F1": {"Vzz_1e21_V_per_m2": 29.1, "asymmetry": 0.14}, "F2": {"Vzz_1e21_V_per_m2": 29.0, "asymmetry": 0.12}, "F3": {"Vzz_1e21_V_per_m2": 29.0, "asymmetry": 0.12}, "F4": {"Vzz_1e21_V_per_m2": 28.6, "asymmetry": 0.14}, "F5": {"Vzz_1e21_V_per_m2": 28.4, "asymmetry": 0.13}}}, "structure": {"cell": {"a": 11.468, "b": 7.446, "c": 7.578, "beta": 101.92}, "sites": [["C", "2a", 0, 0.1225, 0], ["C", "2a", -0.0108, 0.3296, 0.2411], ["C", "2a", 0.0535, 0.2078, 0.1596], ["C", "2a", 0.2415, 0.2666, 0.7667], ["C", "2a", 0.2904, 0.3682, 0.917], ["C", "2a", 0.3139, 0.151, 0.6944], ["C", "2a", 0.4105, 0.3525, 0.9946], ["C", "2a", 0.4332, 0.1368, 0.775], ["C", "2a", 0.485, 0.2368, 0.9255], ["C", "2a", 0.613, 0.2092, 0.0128], ["C", "2a", 0.8198, 0.2821, 1.0023], ["C", "2a", 0.882, 0.1591, 0.9196], ["C", "2a", 0.8715, 0.367, 0.1622], ["H", "2a", 0.0495, 0.0267, 0.9371], ["H", "2a", 0.0298, 0.3957, 0.3658], ["H", "2a", 0.1458, 0.1792, 0.2209], ["H", "2a", 0.6298, 0.2474, 0.1548], ["H", "2a", 0.6379, 0.0688, 1.0019], ["H", "2a", 0.6773, 0.2975, 0.784], ["H", "2a", 0.6778, 0.4575, 0.9443], ["H", "2a", 0.8396, 0.0945, 0.7944], ["H", "2a", 0.8204, 0.4621, 0.2231], ["N", "2a", 0.6949, 0.32, 0.9243], ["Cl", "2a", 0.657, 0.2846, 0.5079], ["F", "2a", 0.1267, 0.2811, 0.6913], ["F", "2a", 0.2214, 0.4814, 0.986], ["F", "2a", 0.268, 0.0537, 0.5483], ["F", "2a", 0.4527, 0.4494, 0.1416], ["F", "2a", 0.4995, 0.0196, 0.7069]], "relaxed_in": "r²SCAN+rVV10", "starting_structure": "a measured one from the Crystallography Open Database"}, "ground_state": {"method": "r²SCAN+rVV10", "program": "dft", "energy_above_hull_meV_per_atom": 315, "magnetic_order": "none"}, "notes_on_the_results": {"notes": ["By Löwdin's projections, Cl's p orbital along the axis of Vzz holds 1.97 electrons, and the two across it 1.86 each on average. These counts move charge from anions to cations, so they compare only between sites with like neighbours, and to about 0.03 electron. In our tests an imbalance of under 0.2 electron followed the gradient poorly.", "Where the asymmetry is near 1, Vzz's sign and axis say little."]}, "run_times": {"this_property": ["r²SCAN+rVV10 single point with electric field gradients (58 atoms, 60 k-points): 44 s on 16 vCPUs (Intel Xeon).", "r²SCAN+rVV10 single point (58 atoms, 60 k-points): 50 s on 16 vCPUs (Intel Xeon).", "Together these used 25 vCPU-minutes."]}}